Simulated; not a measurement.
{"formula": "Sr4PbPt4O11", "space_group": "P-1", "property": "elastic stiffness", "method": {"name": "r²SCAN, from the stresses under strains of about 1% with the atoms relaxed, at 0 K", "program": "dft", "known_error": "In our tests of r²SCAN on semiconductors and insulators without moments, the bulk modulus was typically 6% from the measured one (167 crystals), and the shear modulus 4%, mostly too high (57)."}, "notes": ["The constants are the independent ones, in Voigt's notation, with x along a and y in the plane of a and b.", "The first three moduli are a polycrystal's, as Hill's means of Reuss's and Voigt's bounds, and they give the sound speeds and the Debye temperature. The hydrostatic bulk modulus is a single crystal's, in the limit of zero pressure. The minimum conductivity is Cahill's estimate of what vibrations alone would carry in the same solid fully disordered, at high temperature, and isn't the crystal's.", "An elastically stable crystal can still have unstable vibrations.", "The values leave out spin–orbit coupling."], "caution": "The crystal's structure or ground state is in some doubt; see the notes after the results.", "values": {"bulk_modulus_GPa": 96.1, "shear_modulus_GPa": 46.6, "young_modulus_GPa": 120, "poisson_ratio": 0.29, "elastically_stable": true, "elastic_constants_GPa": {"C11": 211, "C12": 61.5, "C13": 62.0, "C22": 156, "C23": 56.1, "C33": 151, "C44": 44.1, "C55": 41.3, "C66": 39.8, "C14": -1.4, "C15": -4.2, "C16": -2.4, "C24": -7.7, "C25": -1.6, "C26": -4.8, "C34": 1.9, "C35": -5.8, "C36": -0.1, "C45": 0.3, "C46": -2.9, "C56": -2.7}, "density_g_per_cm3": 8.76, "hydrostatic_bulk_modulus_GPa": 94.5, "bulk_modulus_bounds_GPa": [94.5, 97.6], "shear_modulus_bounds_GPa": [45.5, 47.7], "universal_anisotropy_index": 0.27, "bulk_over_shear_modulus": 2.06, "young_moduli_along_x_y_z_GPa": [175, 126, 121], "linear_compressibilities_along_x_y_z_per_TPa": [2.36, 4.03, 4.19], "longitudinal_sound_speed_km_per_s": 4.25, "transverse_sound_speed_km_per_s": 2.31, "mean_sound_speed_km_per_s": 2.57, "debye_temperature_K": 315, "minimum_lattice_thermal_conductivity_W_per_m_K": 0.83}, "structure": {"cell": {"a": 5.691, "b": 9.992, "c": 10.098, "alpha": 89.53, "beta": 89.72, "gamma": 89.87}, "sites": [["Sr", "2i", 0.2494, 0.0338, 0.1268], ["Sr", "2i", 0.2504, 0.3753, 0.0473], ["Sr", "2i", 0.2512, 0.1151, 0.4835], ["Sr", "2i", 0.2511, 0.4659, 0.3944], ["Pb", "2i", 0.2161, 0.7548, 0.7285], ["Pt", "2i", 0.2486, 0.7932, 0.3539], ["Pt", "2i", 0.2499, 0.7022, 0.1071], ["Pt", "2i", 0.251, 0.128, 0.8163], ["Pt", "2i", 0.2505, 0.3766, 0.7228], ["O", "2i", 0, 0.9312, 0.3098], ["O", "2i", 0.001, 0.167, 0.9551], ["O", "2i", 0.0055, 0.5614, 0.1495], ["O", "2i", 0.0122, 0.3298, 0.5854], ["O", "2i", 0.1748, 0.2478, 0.2649], ["O", "2i", 0.2465, 0.8668, 0.5356], ["O", "2i", 0.2513, 0.5548, 0.6338], ["O", "2i", 0.488, 0.3281, 0.584], ["O", "2i", 0.4917, 0.5602, 0.1523], ["O", "2i", 0.4952, 0.9325, 0.31], ["O", "2i", 0.4971, 0.168, 0.9556]], "relaxed_in": "r²SCAN", "starting_structure": "a calculated one from the Materials Project"}, "ground_state": {"method": "r²SCAN", "program": "dft", "energy_above_hull_meV_per_atom": 0, "magnetic_order": "none"}, "notes_on_the_results": {"notes": ["The remaining notes are on the crystal's structure and ground state.", "The ground state's band edges weren't searched for again with spin–orbit coupling, so its gap with that may be too wide.", "In our tests on compounds of Rh, Ir, Pd, Pt or Au with oxygen or a halogen, so narrow a gap in r²SCAN was typically 45 to 65% narrower than HSE06's, which may itself be too wide."]}, "run_times": {"this_property": ["r²SCAN relaxation in a fixed cell for the elastic constants, 13 runs (40 atoms, 90 k-points): from 79 s (3 steps) to 4.0 min (5 steps) on 16 vCPUs (Intel Xeon), summing to 36 min.", "r²SCAN single point for the elastic constants (40 atoms, 90 k-points): 49 s on 16 vCPUs (Intel Xeon).", "Together these used 9.9 vCPU-hours."]}}